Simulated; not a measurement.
{"formula": "Ag5SbSe4", "space_group": "Cmc2_1", "property": "spin–orbit splittings at the band edges", "method": {"name": "r²SCAN with spin–orbit coupling", "program": "dft", "known_error": "In our tests on 11 semiconductors with no atom heavier than tellurium, r²SCAN's split-off energies were typically 5% under the measured ones (in Carrier and Wei, arXiv:cond-mat/0403409), while its gaps are usually too narrow, and its spin splittings have had only one test against measurement (Sakano et al., arXiv:1205.3005)."}, "notes": ["The bands, and so the gap, were made self-consistent with spin–orbit coupling, with no atom moved.", "Coordinates of k are in the reciprocal axes of the conventional cell.", "The remaining notes are on the crystal's structure and ground state.", "r²SCAN puts Cu's and Ag's filled d levels too high, so such a compound's gap is typically 0.6 to 1.1 eV too narrow, and can close."], "caution": "Some of these results are doubtful; see the notes after them.", "structure": {"cell": {"a": 8.112, "b": 12.874, "c": 9.038}, "sites": [["Ag", "4a", 0, 0.1433, 0], ["Ag", "8b", 0.1787, 0.3853, 0.1706], ["Ag", "8b", 0.1856, 0.0508, 0.3686], ["Sb", "4a", 0, 0.3167, 0.5701], ["Se", "4a", 0, 0.0262, 0.6537], ["Se", "4a", 0, 0.4909, 0.9751], ["Se", "8b", 0.236, 0.2599, 0.3955]], "relaxed_in": "r²SCAN", "starting_structure": "a calculated one from the Open Quantum Materials Database"}, "values": {"r²SCAN_gap_without_the_coupling_eV": 0.46, "r²SCAN_gap_with_the_coupling_eV": 0.45, "valence_top_at": "near k = (0, 0.06, 0)", "conduction_bottom_at": "Γ", "valence_spin_splitting_meV": 13, "valence_spin_splitting_coefficient_α_eV_Å": 0.24, "conduction_spin_splitting_meV": 0, "conduction_spin_splitting_coefficient_α_eV_Å": 0.19}, "ground_state": {"method": "r²SCAN", "program": "dft", "energy_above_hull_meV_per_atom": 0, "magnetic_order": "none"}, "notes_on_the_results": {"notes": ["r²SCAN's gap with the coupling, 0.45 eV, is well under HSE06's with spin–orbit coupling, 0.85, which can make the spin splittings many times too large.", "Without the coupling, neither edge is a threefold level that lies clear of the other bands, so no split-off energy is given.", "Spins at the valence edge: the band's two branches lie 13 meV apart. The edge lies 0.027 Å⁻¹ from Γ, where time reversal makes them meet, and 2.8 meV higher than the band there. Near Γ they part by 2αk, with a linear coefficient α of 0.24 eV Å along [0 1 0], 0.08 along [1 0 0], and next to nothing at right angles to both. The spins keep mostly to one axis, along [1 0 0]. Their component along it makes up 91% of their squared length, with each direction of k weighted by its splitting squared. Rashba's pattern makes up 79% of the spins' squared length, with the same weights.", "Spins at the conduction edge: the band's two branches lie within 1 meV of each other. Near Γ they part by 2αk, with a linear coefficient α of 0.19 eV Å across [0 0 1] and next to nothing along it. The spins circle round the point at right angles to k, in Rashba's pattern. Their component along any one axis makes up at most 58% of their squared length, with each direction of k weighted by its splitting squared. Rashba's pattern makes up 99% of the spins' squared length, with the same weights."]}, "run_times": {"this_property": ["r²SCAN+SOC single point with band energies (20 atoms, 45 k-points, with a search for the band edges over many further k-points): 2.9 min on 16 vCPUs (AMD EPYC)."]}}